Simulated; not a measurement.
{"formula": "AgAlO2", "space_group": "R-3m", "property": "vacancy", "of": {"defect": "O vacancy", "charge": 0}, "method": {"name": "r²SCAN supercell, relaxed in a fixed cell", "program": "dft", "known_error": "In 25 pure metals the vacancy's energy was 0.3 eV from the measured one on average and up to 1.1 eV off, and O's in twelve oxides 0.8 eV and up to 1.9; no alloy or metallic compound was checked, and of magnetic compounds only two oxides, whose O vacancies were 0.3 and 0.9 eV too high."}, "notes": ["It is in a supercell of 100 atoms that repeats every 10.3 Å.", "In the compound the chemical potential of O is at most its element's, and wherever it is lower, the vacancy costs less by as much.", "Only the neutral defect was calculated, though in a crystal with a gap a charged one may cost less.", "The remaining notes are on the crystal's structure and ground state.", "r²SCAN puts Cu's and Ag's filled d levels too high, so such a compound's gap is typically 0.8 to 1.5 eV too narrow, and can close."], "values": {"formation_energy_with_its_atom_put_in_its_element_eV": 5.01, "the_same_with_no_atom_moved_eV": 5.81, "element_as": "O₂ molecules", "change_of_net_moment_muB": 0.0}, "structure": {"cell": {"a": 2.88, "c": 18.39}, "sites": [["Ag", "3a", 0, 0, 0], ["Al", "3b", 0, 0, 0.5], ["O", "6c", 0, 0, 0.1148]], "relaxed_in": "r²SCAN", "starting_structure": "a calculated one from the Materials Cloud three-dimensional crystals database, as copied in the data set Massive Atomic Diversity"}, "ground_state": {"method": "r²SCAN", "program": "dft", "energy_above_hull_meV_per_atom": 0, "magnetic_order": "none"}, "notes_on_the_results": {"notes": ["Relaxing moves the nearest atoms: 3 Al by 0.10 Å outwards on average; 1 Ag by 0.53 Å inwards.", "The crystal's gap in r²SCAN is 1.86 eV, and the vacancy leaves 2.0 electrons in it, about 0.9 eV above the valence band.", "A learned potential (PET-OMat) gave DFT its first guess, and found no other low minimum by pushing the atoms around this vacancy. From the undistorted crystal, DFT reached the same energy."]}, "run_times": {"this_property": ["The learned potential PET-OMat, relaxations of a supercell with a vacancy (99 atoms, 1 defect position): 72 s on 16 vCPUs (AMD EPYC).", "r²SCAN relaxation in a fixed cell, 3 runs (9 k-points): from 80 s (100 atoms, 4 steps) to 3.3 min (99 atoms, 6 steps) on 16 vCPUs, summing to 7.0 min.", "r²SCAN single point, 6 runs (99 atoms): from 17 s (9 k-points) to 3.3 min (9 k-points, spin-polarised) on 16 vCPUs, summing to 8.9 min.", "r²SCAN single point, 2 runs (4 atoms): 2 s (225 k-points) and 3 s (675 k-points) on 4 vCPUs (AMD EPYC).", "Together these used 4.6 vCPU-hours.", "Its runs, timed or not, include those on the perfect crystal, but not any shared ones behind its element's energy."]}}